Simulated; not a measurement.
{"formula": "CuGaSe2", "space_group": "I-42d", "property": "point defect", "of": {"defect": "Mn on Cu's site"}, "method": {"name": "HSE06 supercell at one k-point, with the atoms relaxed from where r²SCAN left them after a search in PBEsol, and corrected for its size, with r²SCAN's changes of energy in a larger supercell of 128 atoms", "program": "VASP 6.6.1, with our DFT code for the band gap and the permittivities, and pydefect 0.10.1 for the correction", "known_error": "Twelve levels of V to Ni in five semiconductors, none an oxide or halide, lay 0.2 eV too near the valence band on average and up to 0.75; those tests had no larger supercell and no relaxation in the hybrid."}, "notes": ["Charges from +4 to −2 were calculated, in a supercell of 48 atoms whose images lie 10.5 Å apart. There, at one mean-value k-point, away from Γ, VASP relaxed 34 defect structures with PBEsol, and then, with r²SCAN, the best at each charge that the defect held. A relaxation stops, often at its first step in the second functional, once it is predicted to gain under 4 meV more in the first or 8 meV in the second, and that gain is counted. One that runs out of steps may have up to 50 meV left. The size correction (after Kumagai and Oba) uses a static permittivity of 11.7 to 12.5 by axis.", "Where Mn has a partly filled d or f shell, its levels are less sure, since its starting structures and spins are r²SCAN's, and a hybrid too can misplace such a shell.", "Only the nearest neighbours are listed, so longer bonds may be left out.", "The remaining notes are on the crystal's structure and ground state.", "r²SCAN puts Cu's and Ag's filled d levels too high, so such a compound's gap is typically 0.6 to 1.1 eV too narrow, and can close."], "caution": "Some of these results are doubtful; see the notes after them.", "structure": {"cell": {"a": 5.608, "c": 11.099}, "sites": [["Cu", "4a", 0, 0, 0], ["Ga", "4b", 0, 0, 0.5], ["Se", "8d", 0.2464, 0.25, 0.125]], "relaxed_in": "r²SCAN", "starting_structure": "a measured one from the Crystallography Open Database"}, "values": {"host_band_gap_eV": 1.42, "stable_charges": [1, 0], "further_charges_may_be_stable": true, "transition_levels": [{"charges": "+1/0", "above_valence_band_eV": null, "below_conduction_band_eV": null}]}, "ground_state": {"method": "r²SCAN", "program": "our DFT code", "energy_above_hull_meV_per_atom": 0, "magnetic_order": "none"}, "notes_on_the_results": {"notes": ["VASP then relaxed the perfect cell and five of the defect's structures in HSE06, on the same lattice. The perfect cell's atoms moved by up to 0.03 Å, which gained 0.07 eV, and the defect's structures were given the same moves beforehand. The valence-band top is the perfect cell's highest level, moved by r²SCAN's step from its k-point to the true top. The gap of 1.42 eV is HSE06's by our DFT code on r²SCAN's structure, plus the 0.07 eV by which relaxing widened it at the cell's k-point.", "With r²SCAN, VASP also relaxed the states that are stable or nearly so in a larger supercell, of 128 atoms whose images lie 15.8 Å apart, and corrected them likewise. That changed their energies by +0.02 eV at +1. HSE06 wasn't run in that cell, and its energies at those charges are given the same changes.", "As the Fermi level rises through the gap, the defect's charge goes from +1 to 0. (+1/0) isn't settled: at a charge of 0, a further electron may well be held like the one before it, but this method can't show by how much. It isn't known whether the defect can turn negative.", "Counting from the valence-band top, the study from r²SCAN's energies, in HSE06's gap of 1.35 eV on r²SCAN's structure, has (+1/0) not settled.", "At a charge of +1, with five unpaired electrons and 97% of the atoms' spin on one Mn, it has 4 Se at 2.52 Å, where Cu had 4 Se at 2.42 Å.", "In HSE06 some of the charge is in a band at a charge of −1, so that state is left out.", "The defect's own relaxation in HSE06 gained 0.01 eV at +2, 0.01 eV at +1, 0.01 eV at 0 and 0.12 eV at −2.", "These further numbers aren't settled. By HSE06's own states, at +2, +1, 0, −1 and −2, (+1/0) lies 0.64 eV inside the conduction band. The energy of so spread an electron depends on the cell. At its one k-point, the perfect crystal's lowest empty level lies 1.04 eV above the conduction-band bottom, and the electron gains up to 0.12 eV by exchange with itself."]}, "run_times": {"this_property": ["Our DFT code, r²SCAN single point (8 atoms, 75 k-points): 12 s on 4 vCPUs (Intel Xeon).", "Our DFT code, HSE06 single point with band energies (8 atoms, 5×5×5 k-mesh, bands at 1 k-point): 2.5 min on 16 vCPUs (Intel Xeon).", "Our DFT code, r²SCAN single point with band energies (8 atoms, 5×5×5 k-mesh, bands at 4 k-points): 17 s on 4 vCPUs (Intel Xeon).", "Our DFT code, r²SCAN DFPT Γ-point phonons, permittivity and Born charges with their ground state (8 atoms, 245 k-points, 245-point k-mesh for the density and further k-points of its own for the field's response): 2.4 min on 16 vCPUs (Intel Xeon).", "pydefect, finite-size charge corrections, 39 runs: 1 to 3 s each on 4 vCPUs (AMD EPYC), summing to 81 s.", "Its runs, timed or not, include those on the perfect crystal, and the semilocal search for the defect's structures."]}}